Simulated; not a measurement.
{"material": "Ag(111) on SiO₂(001) (α-cristobalite structure)", "family": "metal films on oxides and halides", "design": {"metal": "Ag(111)", "substrate": "cristobalite-SiO2(001)"}, "interface": "Ag(111) on SiO₂(001) (α-cristobalite structure)", "metal_structure": "fcc", "model": "A clean film on a clean face, at 0 K. It is strained to a common cell with at least six of its atoms to a layer, and never to a smaller one or a multiple of that, even where the two lattices match, so it usually meets the face at many different sites. The work of adhesion is the work to part them, or twice the metal's surface energy if that is less. The contact angle follows from it by the Young–Dupré equation.", "method": "r²SCAN+rVV10 with PAW at 450 eV, in the DFT code. The learned potential PET-MAD searched for the face's reconstruction and the film's placing, and DFT relaxed the lowest that it found, with the ceramic's lower half held and the film's outer layers rigid. There is no dipole correction. The ceramic's surface energy is that of the lowest reconstruction that PET-MAD found in short searches of the face's smallest cell and of larger ones, by r²SCAN+rVV10, with its own PAW datasets and a smooth cutoff centred on 540 eV. It was relaxed on the slab's top, and the underside's share was taken off, so that the value is for a slab with it on both faces. A longer search might lower it. Each material's crystal, the ceramic's surface energy, the metal's and an insulator's band edges were calculated once beforehand, and aren't among this design's timed runs. The crystals and edges are from the DFT code, and a surface energy whose method isn't given above is from the DFT code.", "check_against_measurements": {"summary": "The work of adhesion was compared with published wetting, mostly read at second hand (Harding 1970, Ogino 1973, Li 1992, Gladkikh 2015, and others). Nearly all is of liquid drops, whose works were divided by 0.78, the median ratio of the liquids' measured tensions to the calculated surface energies. On 46 pairs, changes were 0.73 J/m² off, against 0.84 for predicting none, but changes of substrate alone were no better than predicting none, and Fe, Co and Ni on silica came out about 1 J/m² too low. So the least change is supported only for a change of metal. A single contact angle, fitted to all pairs, does better, at 0.60. Pairs that reacted in the laboratory were left out, though some are allowed here, such as Ti on MgO. The angle was not scored, and the height and the barrier are unchecked. Three pairs that were found later, on Y₂O₃ and BaTiO₃, were missed by 0.4 to 0.6 J/m², and leave those figures nearly as they are. Only 16 of the listed crystals were compared, so the rest are unchecked, as are films of Sb, Bi and compounds.", "properties": {"work of adhesion": {"bar": "missed, with an error in a change of 0.73 J/m² where at most 0.45 was allowed, and 73% of signs right where 80% were needed", "least_change_taken_as_resolved": "0.8 J/m²"}}, "failed": {"a work of adhesion's change between two substrates": "an error in a change of 0.68 J/m², against a bar of 0.45 and 0.60 for predicting no change"}}, "caution": "Some of these results are doubtful; see the notes after them.", "work_of_adhesion_J_per_m2": null, "work_to_part_J_per_m2": null, "work_to_part_before_sides_relax_J_per_m2": null, "work_to_part_by_PET_MAD_J_per_m2": null, "given_back_as_sides_relax_J_per_m2": null, "contact_angle_degrees": null, "metal_surface_energy_J_per_m2": 1.24, "ceramic_surface_energy_mean_of_both_faces_J_per_m2": 0.92, "first_layer_above_highest_ceramic_atom_angstrom": 1.87, "first_layer_to_nearest_ceramic_atom": {"Ag–O": {"least_angstrom": 2.29, "mean_angstrom": 2.58, "film_atoms": 10, "film_atoms_near_the_least": 6, "near_means_within_angstrom": 0.35}, "Ag–Si": {"least_angstrom": 2.56, "mean_angstrom": 2.88, "film_atoms": 10, "film_atoms_near_the_least": 7, "near_means_within_angstrom": 0.35}}, "in_the_top_angstrom_of_a_cell_of_the_bare_face": "2 O and 1 Si, for the reconstruction under the film", "area_angstrom2": 71.9, "film_principal_strains": [0.0196, -0.0189], "angle_as_laid_between_film_shortest_in_plane_bond_and_face_shortest_repeat_degrees": 0.0, "k_mesh": [5, 2, 1], "electron_barrier_with_HSE06_edges_eV": null, "ceramic_HSE06_gap_on_its_mesh_eV": 7.63, "barrier_range_over_the_middle_atoms_eV": null, "barrier_definition": "The bulk's HSE06 conduction edge, lined up on the electrostatic potential at the slab's middle atoms, less the slab's r²SCAN+rVV10 Fermi level. The range is the span of those atoms' line-ups. That span is between single sites of a thin, relaxed slab, and isn't the mean's error. In 173 test designs the innermost atoms alone moved the mean by at most about 0.25 eV.", "bulk_HSE06_and_r2SCAN_edges_seconds_on_16_CPUs": 22, "crystals": ["SiO₂ is indexed in P41212, with a = 4.897 Å, c = 6.746 Å, as DFT relaxed it. It started from the Crystallography Open Database's entry 9009686, which PET-MAD relaxed first."], "structure_relaxed_by_PET_MAD": {"cell_angstrom": [[4.897, 0.0, 0.0], [0.0, 14.691, 0.0], [0.0, 0.0, 32.613]], "elements": ["O", "O", "O", "Si", "Si", "Si", "O", "O", "O", "O", "O", "O", "Si", "Si", "Si", "O", "O", "O", "O", "O", "O", "Si", "Si", "Si", "O", "O", "O", "O", "O", "O", "Si", "Si", "Si", "O", "O", "O", "O", "O", "O", "Si", "Si", "Si", "O", "O", "O", "O", "O", "O", "Si", "Si", "Si", "O", "O", "O", "O", "O", "O", "Si", "Si", "Si", "O", "O", "O", "O", "O", "O", "Si", "Si", "Si", "O", "O", "O", "Ag", "Ag", "Ag", "Ag", "Ag", "Ag", "Ag", "Ag", "Ag", "Ag", "Ag", "Ag", "Ag", "Ag", "Ag", "Ag", "Ag", "Ag", "Ag", "Ag", "Ag", "Ag", "Ag", "Ag", "Ag", "Ag", "Ag", "Ag", "Ag", "Ag", "Ag", "Ag", "Ag", "Ag", "Ag", "Ag", "Ag", "Ag", "Ag", "Ag"], "positions_angstrom": [[1.147, 1.602, 5.5], [1.147, 6.499, 5.5], [1.147, 11.396, 5.5], [1.541, 2.886, 6.191], [1.541, 7.783, 6.191], [1.541, 12.68, 6.191], [3.012, 3.51, 6.319], [3.012, 8.407, 6.319], [3.012, 13.304, 6.319], [0.602, 3.776, 7.143], [0.602, 8.673, 7.143], [0.602, 13.57, 7.143], [3.949, 3.969, 7.555], [3.949, 8.866, 7.555], [3.949, 13.763, 7.555], [3.718, 0.605, 7.981], [3.718, 5.502, 7.981], [3.718, 10.399, 7.981], [3.603, 3.058, 8.854], [3.603, 7.955, 8.854], [3.603, 12.852, 8.854], [3.369, 1.516, 9.265], [3.369, 6.412, 9.265], [3.369, 11.31, 9.265], [1.819, 1.313, 9.672], [1.819, 6.21, 9.672], [1.819, 11.106, 9.672], [4.269, 1.137, 10.552], [4.269, 6.034, 10.552], [4.269, 10.931, 10.552], [0.919, 0.921, 10.955], [0.919, 5.818, 10.955], [0.919, 10.715, 10.955], [1.147, 4.272, 11.356], [1.147, 9.169, 11.356], [1.147, 14.066, 11.356], [1.291, 1.823, 12.243], [1.291, 6.723, 12.242], [1.313, 11.62, 12.234], [1.506, 3.37, 12.646], [1.495, 8.269, 12.653], [1.51, 13.166, 12.653], [3.044, 3.609, 13.066], [3.025, 8.52, 13.095], [3.034, 13.435, 13.113], [0.595, 3.735, 13.93], [0.577, 8.624, 13.935], [0.591, 13.484, 13.941], [3.953, 3.966, 14.348], [3.942, 8.854, 14.377], [3.966, 13.746, 14.393], [3.844, 0.598, 14.855], [3.746, 5.508, 14.781], [3.756, 10.39, 14.842], [3.56, 3.065, 15.63], [3.558, 7.942, 15.655], [3.571, 12.835, 15.673], [3.466, 1.534, 16.113], [3.379, 6.399, 16.075], [3.408, 11.301, 16.126], [1.971, 1.19, 16.598], [1.862, 6.121, 16.549], [1.903, 11.029, 16.64], [4.436, 1.3, 17.386], [4.316, 6.036, 17.344], [4.358, 10.936, 17.391], [1.003, 0.708, 17.797], [0.925, 5.575, 17.752], [0.949, 10.409, 17.782], [1.025, 4.034, 18.121], [1.05, 8.86, 18.125], [0.941, 13.844, 18.13], [6.886, 7.16, 19.734], [4.493, 5.812, 20.112], [6.998, 10.256, 20.086], [4.466, 8.67, 20.004], [7.016, 13.064, 19.931], [4.572, 11.638, 20.0], [6.994, 16.081, 20.031], [4.517, 14.577, 20.086], [7.057, 18.979, 20.082], [4.592, 17.512, 19.838], [3.729, 7.267, 22.361], [6.218, 5.784, 22.392], [3.766, 10.162, 22.377], [6.212, 8.686, 22.359], [3.746, 13.107, 22.348], [6.208, 11.66, 22.406], [3.774, 16.072, 22.344], [6.225, 14.572, 22.405], [3.765, 18.965, 22.364], [6.204, 17.525, 22.396], [5.443, 7.236, 24.76], [2.995, 5.767, 24.76], [5.443, 10.174, 24.76], [2.995, 8.705, 24.76], [5.443, 13.112, 24.76], [2.995, 11.643, 24.76], [5.443, 16.05, 24.76], [2.995, 14.581, 24.76], [5.443, 18.989, 24.76], [2.995, 17.52, 24.76], [7.076, 7.236, 27.113], [4.627, 5.767, 27.113], [7.076, 10.174, 27.113], [4.627, 8.705, 27.113], [7.076, 13.112, 27.113], [4.627, 11.643, 27.113], [7.076, 16.05, 27.113], [4.627, 14.581, 27.113], [7.076, 18.989, 27.113], [4.627, 17.52, 27.113]]}, "structure_relaxed_by_DFT": {"cell_angstrom": [[4.897, 0.0, 0.0], [0.0, 14.691, 0.0], [0.0, 0.0, 32.613]], "elements": ["O", "O", "O", "Si", "Si", "Si", "O", "O", "O", "O", "O", "O", "Si", "Si", "Si", "O", "O", "O", "O", "O", "O", "Si", "Si", "Si", "O", "O", "O", "O", "O", "O", "Si", "Si", "Si", "O", "O", "O", "O", "O", "O", "Si", "Si", "Si", "O", "O", "O", "O", "O", "O", "Si", "Si", "Si", "O", "O", "O", "O", "O", "O", "Si", "Si", "Si", "O", "O", "O", "O", "O", "O", "Si", "Si", "Si", "O", "O", "O", "Ag", "Ag", "Ag", "Ag", "Ag", "Ag", "Ag", "Ag", "Ag", "Ag", "Ag", "Ag", "Ag", "Ag", "Ag", "Ag", "Ag", "Ag", "Ag", "Ag", "Ag", "Ag", "Ag", "Ag", "Ag", "Ag", "Ag", "Ag", "Ag", "Ag", "Ag", "Ag", "Ag", "Ag", "Ag", "Ag", "Ag", "Ag", "Ag", "Ag"], "positions_angstrom": [[1.147, 1.602, 5.5], [1.147, 6.499, 5.5], [1.147, 11.396, 5.5], [1.541, 2.886, 6.191], [1.541, 7.783, 6.191], [1.541, 12.68, 6.191], [3.012, 3.51, 6.319], [3.012, 8.407, 6.319], [3.012, 13.304, 6.319], [0.602, 3.776, 7.143], [0.602, 8.673, 7.143], [0.602, 13.57, 7.143], [3.949, 3.969, 7.555], [3.949, 8.866, 7.555], [3.949, 13.763, 7.555], [3.718, 0.605, 7.981], [3.718, 5.502, 7.981], [3.718, 10.399, 7.981], [3.603, 3.058, 8.854], [3.603, 7.955, 8.854], [3.603, 12.852, 8.854], [3.369, 1.516, 9.265], [3.369, 6.412, 9.265], [3.369, 11.31, 9.265], [1.819, 1.313, 9.672], [1.819, 6.21, 9.672], [1.819, 11.106, 9.672], [4.269, 1.137, 10.552], [4.269, 6.034, 10.552], [4.269, 10.931, 10.552], [0.919, 0.921, 10.955], [0.919, 5.818, 10.955], [0.919, 10.715, 10.955], [1.147, 4.272, 11.356], [1.147, 9.169, 11.356], [1.147, 14.066, 11.356], [1.296, 1.827, 12.236], [1.296, 6.724, 12.235], [1.309, 11.622, 12.231], [1.516, 3.372, 12.651], [1.507, 8.269, 12.654], [1.508, 13.167, 12.659], [3.059, 3.606, 13.055], [3.046, 8.514, 13.066], [3.039, 13.428, 13.09], [0.606, 3.747, 13.927], [0.591, 8.628, 13.933], [0.586, 13.497, 13.938], [3.959, 3.972, 14.349], [3.948, 8.859, 14.363], [3.953, 13.753, 14.386], [3.809, 0.607, 14.821], [3.745, 5.518, 14.759], [3.756, 10.402, 14.793], [3.57, 3.069, 15.622], [3.543, 7.951, 15.63], [3.54, 12.836, 15.649], [3.434, 1.534, 16.094], [3.374, 6.406, 16.06], [3.383, 11.295, 16.089], [1.92, 1.235, 16.546], [1.857, 6.122, 16.523], [1.872, 10.993, 16.565], [4.387, 1.251, 17.368], [4.315, 6.056, 17.323], [4.334, 10.94, 17.352], [0.989, 0.709, 17.767], [0.924, 5.566, 17.729], [0.928, 10.388, 17.735], [1.004, 4.012, 18.052], [0.985, 8.829, 18.039], [0.986, 13.834, 18.065], [6.906, 7.183, 19.701], [4.527, 5.812, 20.074], [7.004, 10.242, 20.024], [4.451, 8.676, 19.943], [7.038, 13.077, 19.888], [4.59, 11.645, 19.96], [6.998, 16.086, 19.969], [4.519, 14.576, 20.029], [7.088, 18.991, 20.017], [4.602, 17.52, 19.789], [3.742, 7.277, 22.297], [6.235, 5.788, 22.308], [3.778, 10.163, 22.306], [6.221, 8.695, 22.282], [3.752, 13.117, 22.288], [6.21, 11.671, 22.325], [3.778, 16.084, 22.276], [6.23, 14.582, 22.318], [3.785, 18.964, 22.304], [6.215, 17.532, 22.313], [5.447, 7.244, 24.656], [2.998, 5.775, 24.656], [5.447, 10.182, 24.656], [2.998, 8.713, 24.656], [5.447, 13.12, 24.656], [2.998, 11.651, 24.656], [5.447, 16.058, 24.656], [2.998, 14.589, 24.656], [5.447, 18.997, 24.656], [2.998, 17.528, 24.656], [7.079, 7.244, 27.008], [4.631, 5.775, 27.008], [7.079, 10.182, 27.008], [4.631, 8.713, 27.008], [7.079, 13.12, 27.008], [4.631, 11.651, 27.008], [7.079, 16.058, 27.008], [4.631, 14.589, 27.008], [7.079, 18.997, 27.008], [4.631, 17.528, 27.008]]}, "notes_on_the_results": {"warnings": ["The film wasn't laid on the reconstruction whose surface energy is given, but on a costlier one. On the lower one its height, its structure and any barrier could differ a good deal."], "why_null": "Values of work_of_adhesion_J_per_m2, work_to_part_J_per_m2, work_to_part_before_sides_relax_J_per_m2, work_to_part_by_PET_MAD_J_per_m2, given_back_as_sides_relax_J_per_m2, contact_angle_degrees, electron_barrier_with_HSE06_edges_eV and barrier_range_over_the_middle_atoms_eV that aren't known to be sound are left out."}, "run_times": ["search of a film's placings with PET-MAD (112 atoms): 91 s on 16 vCPUs (AMD EPYC).", "r²SCAN+rVV10 relaxation of a slab, 5 runs (40 to 112 atoms): 40 to 431 s each on 16 vCPUs (AMD EPYC, Intel Xeon).", "r²SCAN+rVV10 levels of a slab (112 atoms): 95 s on 16 vCPUs (AMD EPYC)."]}